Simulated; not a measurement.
{"formula": "MgRh6Sb4", "space_group": "P-6m2", "property": "orbital make-up of the electronic states", "method": {"name": "r²SCAN, with Löwdin's projections of the states", "program": "our DFT code", "known_error": "In our tests on 61 crystals, our DFT code and VASP agreed within 0.05 eV on a centre and 1 point on a share nine times in ten, but another choice of orbitals often changes a share by 10 to 60% of itself, and typically moves a centre by 0.1 eV, or by 0.3 for an early metal's d and 0.7 for a metal's p."}, "notes": ["Our DFT code projects the states on free atoms' orbitals, made orthogonal by Löwdin's method, and our own script averages over energy, so counts and shares are approximate.", "A shell's centre is the mean energy of the middle 80% of its filled states, over all its element's atoms, and its marks are the means around their 10% and 90% points. Its count includes its share of the bonds, so a formally empty shell has one too.", "Energies are from the Fermi level, and states are counted down to −12 eV, or −17 for Sb 5s and Sb 5p. A shell may have gaps between its marks, so its centre is a mean and needn't be a level. Weight in a distant band can pull a mark far out, and the centre too.", "Densities of states are of both spins, and are converged to about 5%, except beside narrow peaks and in dips. Those at the Fermi level are averaged over about 0.1 eV, so beside a steep edge they take in its tail.", "The rest of the states lies in shells that aren't named, such as most elements' outer s, or in no orbital, as between the atoms. Most metals' empty p shells aren't projected on, so their neighbours' counts and shares take in part of that weight.", "These states are calculated without spin–orbit coupling, which would split Sb 5p."], "structure": {"cell": {"a": 7.693, "c": 3.811}, "sites": [["Mg", "1a", 0, 0, 0], ["Rh", "3j", 0.5342, 0.4658, 0], ["Rh", "3k", 0.1957, 0.8043, 0.5], ["Sb", "1c", "1/3", "2/3", 0], ["Sb", "3k", 0.8128, 0.1872, 0.5]], "relaxed_in": "r²SCAN", "starting_structure": "a calculated one from the Alexandria database"}, "values": {"filled_shells": {"Rh 4d": {"electrons_per_atom": 8.5, "centre_eV": -2.65, "lower_mark_eV": -5.0, "upper_mark_eV": -1.1}, "Sb 5s": {"electrons_per_atom": 1.5, "centre_eV": -10.58, "lower_mark_eV": -11.7, "upper_mark_eV": -5.7}, "Sb 5p": {"electrons_per_atom": 3.3, "centre_eV": -4.53, "lower_mark_eV": -6.3, "upper_mark_eV": -1.6}}, "states_at_the_fermi_level_per_eV_per_atom": 0.48, "mean_states_per_eV_per_atom_in_ranges_from_the_fermi_level": {"−1.5 to 0 eV": 0.68, "−0.3 to 0 eV": 0.48, "0 to 0.3 eV": 0.48, "0 to 1.5 eV": 0.4}, "shares_at_the_fermi_level_percent": {"Rh 4d": 66, "Sb 5p": 23, "Sb 5s": 3, "the rest": 8}, "states_at_the_fermi_level_per_eV_per_atom_of_its_element": {"Rh 4d": 0.58, "Sb 5s": 0.046, "Sb 5p": 0.31}}, "ground_state": {"method": "r²SCAN", "program": "our DFT code", "energy_above_hull_meV_per_atom": 69, "magnetic_order": "none"}, "notes_on_the_results": {"notes": ["Within 1.5 eV of the Fermi level the density of states, per eV and atom and averaged over about 0.1 eV, is highest (1.85) at the lower end of that range. Within 1.5 eV of the Fermi level it is lowest (0.28) at +0.90 eV."]}, "run_times": {"this_property": ["Our DFT code, r²SCAN single point with density of states (11 atoms, 324 k-points, 1,700-point k-mesh for the density of states): 37 s on 16 vCPUs (AMD EPYC)."]}}